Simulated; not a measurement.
{"formula": "CuZnF5", "space_group": "C2/c", "property": "effective masses", "method": {"name": "r²SCAN without spin–orbit coupling or phonons, as the bare bands' conductivity masses, averaged over each edge's carriers at 300 K", "program": "The DFT code and BoltzTraP2 26.3.1"}, "notes": ["A carrier's mass is the harmonic mean over directions.", "The distance to the next band is the least at one k-point, among the states within 0.1 eV of the edge.", "The masses are averaged over magnetic domains.", "The moments are held in their order, which a real crystal may have lost at 300 K. Another order, even of nearly the same energy, can halve or double a heavy mass.", "The remaining notes are on the crystal's structure and ground state.", "r²SCAN can choose the wrong magnetic order, or give one to a crystal that really has none."], "caution": "Some of these results are doubtful; see the notes after them.", "structure": {"cell": {"a": 8.291, "b": 6.092, "c": 8.312, "beta": 128.44}, "sites": [["Cu", "4c", 0.25, 0.25, 0], ["Zn", "4e", 0, 0.2206, 0.25], ["F", "4e", 0, 0.8438, 0.25], ["F", "8f", 0.1381, 0.2036, 0.1349], ["F", "8f", 0.3086, 0.0519, 0.5327]], "relaxed_in": "r²SCAN", "starting_structure": "a calculated one from the Alexandria database"}, "values": {"electron_mass_mₑ": 3.7, "electron_masses_by_direction_mₑ": {"at 3° from [101]": 1.7, "at 3° from [10−1]": 7.9, "along b": 12}, "electron_density_of_states_mass_mₑ": 4.6, "effective_density_of_conduction_states_at_300_K_per_cm3": 2.5e+20, "distance_to_the_next_conduction_band_of_its_spin_eV": 0.03, "hole_mass_mₑ": 2.2, "hole_masses_by_direction_mₑ": {"along [10−1]": 0.96, "along b": 4.4, "along [101]": 12}, "hole_density_of_states_mass_mₑ": 4.7, "effective_density_of_valence_states_at_300_K_per_cm3": 2.5e+20, "distance_to_the_next_valence_band_of_its_spin_eV": 0.25}, "ground_state": {"method": "r²SCAN", "program": "dft", "energy_above_hull_meV_per_atom": 41, "magnetic_order": "antiferromagnetic"}, "notes_on_the_results": {"notes": ["The gap of these bands, 1.02 eV, is well under HSE06's, 3.00, but HSE06 can overstate the gaps of such compounds, so either may be the nearer.", "The magnetic cell is twice as large as the crystal's primitive cell. That folds the bands, so the next band can be the same one, brought from another wavevector.", "The remaining notes are on the crystal's structure and ground state.", "The crystal's relaxation moved far from the starting structure.", "In its magnetic order, a distortion strains the crystal by up to 1.2% and shifts atoms by up to 0.09 Å, which is averaged out in the structure that is given.", "Without a U, the gap in r²SCAN of a compound with moments on an open d shell can be several times too narrow."], "on_the_method": {"known_error": "We have no test on magnets or on bands as narrow as its electrons', whose masses depend strongly on the functional, and whose real carriers often hop as small polarons."}}, "run_times": {"this_property": ["r²SCAN single point with band energies, 8 runs (28 atoms, 120 k-points, spin-polarised): from 58 s (bands at 265 k-points) to 3.1 min (bands at 160 k-points) on 16 vCPUs (Intel Xeon), summing to 15 min.", "BoltzTraP2, band interpolation and Boltzmann transport (28 atoms, 10 bands, 617 irreducible k-points): 8 s on 4 vCPUs (AMD EPYC).", "Together these used 4.0 vCPU-hours."]}}